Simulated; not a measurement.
{"formula": "ScIr2Si2", "space_group": "I4/mmm", "property": "Bader charges", "method": {"name": "r²SCAN, with Bader's analysis of the density", "program": "our DFT code", "known_error": "In our tests on over 100 crystals, our DFT code's and VASP's mean charges of an element differed by 0.01 e in the median, and by about 0.3 e at most, in perchlorates, where our DFT code's match a calculation with all the electrons."}, "notes": ["A Bader charge is not an oxidation state: in a salt it's usually smaller, and in an alloy it also counts how the atoms share the space.", "Our own script averages the atoms' charges, and gives any maximum of the density on a bond between two like atoms of a non-metal or metalloid to those atoms.", "Electrons between the atoms, as in an electride, count as an atom's unless the density has a maximum there.", "The values leave out spin–orbit coupling."], "values": {"mean_charges_e": {"Sc": 1.68, "Ir": -1.75, "Si": 0.91}, "mean_basin_volumes_Å3": {"Sc": 11.2, "Ir": 21.9, "Si": 11.5}}, "structure": {"cell": {"a": 4.008, "c": 9.717}, "sites": [["Sc", "2a", 0, 0, 0], ["Ir", "4d", 0, 0.5, 0.25], ["Si", "4e", 0, 0, 0.3805]], "relaxed_in": "r²SCAN", "starting_structure": "a calculated one, made by putting other elements into a structure from the Materials Project or the Crystallography Open Database and relaxing it with the learned potential PET-OMat"}, "ground_state": {"method": "r²SCAN", "program": "our DFT code", "energy_above_hull_meV_per_atom": 0, "magnetic_order": "none"}, "run_times": {"this_property": ["Our DFT code, r²SCAN single point with Bader charges (5 atoms, 1,125 k-points): 11 s on 4 vCPUs (AMD EPYC)."]}}